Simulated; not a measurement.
{"formula": "Y2Ni2Ga7Ge", "space_group": "I4mm", "property": "orbital make-up of the electronic states", "method": {"name": "r²SCAN, with Löwdin's projections of the states", "program": "our DFT code", "known_error": "In our tests on 61 crystals, our DFT code and VASP agreed within 0.05 eV on a centre and 1 point on a share nine times in ten, but another choice of orbitals often changes a share by 10 to 60% of itself, and typically moves a centre by 0.1 eV, or by 0.3 for an early metal's d and 0.7 for a metal's p."}, "notes": ["Our DFT code projects the states on free atoms' orbitals, made orthogonal by Löwdin's method, and our own script averages over energy, so counts and shares are approximate.", "A shell's centre is the mean energy of the middle 80% of its filled states, over all its element's atoms, and its marks are the means around their 10% and 90% points. Its count includes its share of the bonds, so a formally empty shell has one too.", "Energies are from the Fermi level, and states are counted down to −12 eV, or −17 for Y 4d, Ga 4s, Ga 4p, Ge 4s and Ge 4p. A shell may have gaps between its marks, so its centre is a mean and needn't be a level. Weight in a distant band can pull a mark far out, and the centre too.", "Densities of states are of both spins, and are converged to about 5%, except beside narrow peaks and in dips. Those at the Fermi level are averaged over about 0.1 eV, so beside a steep edge they take in its tail.", "The rest of the states lies in shells that aren't named, such as most elements' outer s, or in no orbital, as between the atoms. Most metals' empty p shells aren't projected on, so their neighbours' counts and shares take in part of that weight.", "The d shell of Y is wide enough to take in part of the neighbours' states, so its weight in the filled states and at the Fermi level can be too high."], "values": {"filled_shells": {"Y 4d": {"electrons_per_atom": 2.3, "centre_eV": -2.97, "lower_mark_eV": -7.6, "upper_mark_eV": -0.6}, "Ni 3d": {"electrons_per_atom": 8.9, "centre_eV": -2.51, "lower_mark_eV": -3.7, "upper_mark_eV": -1.4}, "Ga 4s": {"electrons_per_atom": 1.1, "centre_eV": -6.8, "lower_mark_eV": -10.1, "upper_mark_eV": -2.9}, "Ga 4p": {"electrons_per_atom": 2.1, "centre_eV": -3.76, "lower_mark_eV": -8.7, "upper_mark_eV": -0.9}, "Ge 4s": {"electrons_per_atom": 1.4, "centre_eV": -8.39, "lower_mark_eV": -10.5, "upper_mark_eV": -3.8}, "Ge 4p": {"electrons_per_atom": 2.6, "centre_eV": -3.08, "lower_mark_eV": -7.1, "upper_mark_eV": -1.1}}, "states_at_the_fermi_level_per_eV_per_atom": 0.31, "mean_states_per_eV_per_atom_in_ranges_from_the_fermi_level": {"−1.5 to 0 eV": 0.4, "−0.3 to 0 eV": 0.26, "0 to 0.3 eV": 0.33, "0 to 1.5 eV": 0.33}, "shares_at_the_fermi_level_percent": {"Ga 4p": 36, "Y 4d": 21, "Ni 3d": 19, "Ga 4s": 10, "Ge 4p": 8, "Ge 4s": 2, "the rest": 4}, "states_at_the_fermi_level_per_eV_per_atom_of_its_element": {"Y 4d": 0.39, "Ni 3d": 0.35, "Ga 4s": 0.052, "Ga 4p": 0.19, "Ge 4s": 0.088, "Ge 4p": 0.28}}, "structure": {"cell": {"a": 4.165, "c": 23.908}, "sites": [["Y", "2a", 0, 0, 0], ["Y", "2a", 0, 0, 0.2977], ["Ni", "2a", 0, 0, 0.1426], ["Ni", "2a", 0, 0, 0.8623], ["Ga", "2a", 0, 0, 0.767], ["Ga", "4b", 0, 0.5, 0.0905], ["Ga", "4b", 0, 0.5, 0.1989], ["Ga", "4b", 0, 0.5, 0.4034], ["Ge", "2a", 0, 0, 0.4988]], "relaxed_in": "r²SCAN", "starting_structure": "a calculated one, made by putting other elements into a structure from the Materials Project or the Crystallography Open Database and relaxing it with the learned potential PET-OMat"}, "ground_state": {"method": "r²SCAN", "program": "our DFT code", "energy_above_hull_meV_per_atom": 16, "magnetic_order": "none"}, "notes_on_the_results": {"notes": ["Within 1.5 eV of the Fermi level the density of states, per eV and atom and averaged over about 0.1 eV, is highest (0.59) at the lower end of that range. Within 1.5 eV of the Fermi level it is lowest (0.21) at +1.25 eV."]}, "run_times": {"this_property": ["Our DFT code, r²SCAN single point with density of states (12 atoms, 9×9×9 k-mesh, 16×16×16 k-mesh for the density of states): 92 s on 16 vCPUs (AMD EPYC)."]}}